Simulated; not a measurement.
{"formula": "Ti4Fe3Co", "space_group": "Pmmm", "property": "electric field gradients and quadrupole couplings", "method": {"name": "r²SCAN", "program": "dft", "known_error": "In our tests on 74 crystals, none a known magnet or with a U, 83 quadrupole couplings lay typically 10% from the measured ones, but small ones can be far off, and in four salts with nearly degenerate d orbitals Fe's Mössbauer splittings were mostly 1.6 to 3 times too large."}, "notes": ["The gradients are for atoms at rest. Vzz is the tensor's principal value of largest size. A coupling is the size of eQVzz/h, for the isotope's tabulated quadrupole moment Q (Stone, IAEA, INDC(NDS)-0833, 2021). A site's number counts its element's sites in the structure's order.", "The gradients are those of the magnetic state, whose order, uneven filling of the orbitals or slight distortion can give a site a gradient or an asymmetry that the structure's symmetry forbids. Where it makes a site's atoms differ, the largest is given. An NQR line leaves out the hyperfine field of that order, which would split it.", "The remaining notes are on the crystal's structure and ground state.", "r²SCAN puts the magnetic metals Cr, Fe and Co too low in energy beside many of their compounds, so one that has been made can seem unstable, most of all where that element is among its competing phases.", "r²SCAN can give a metal moments that are too large, or that the real one lacks, and can choose the wrong order."], "caution": "Some of these results are doubtful; see the notes after them.", "structure": {"cell": {"a": 2.959, "b": 4.207, "c": 8.403}, "sites": [["Ti", "1a", 0, 0, 0], ["Ti", "1c", 0, 0, 0.5], ["Ti", "2r", 0, 0.5, 0.2473], ["Fe", "1f", 0.5, 0.5, 0], ["Fe", "2s", 0.5, 0, 0.251], ["Co", "1h", 0.5, 0.5, 0.5]], "relaxed_in": "r²SCAN", "starting_structure": "a calculated one from the Alexandria database"}, "values": {"sites": {"Ti1": {"Vzz_1e21_V_per_m2": -0.3, "asymmetry": 0.92, "isotope": "49Ti", "quadrupole_coupling_size_MHz": 1.77, "highest_NQR_line_MHz": 0.344}, "Ti2": {"Vzz_1e21_V_per_m2": 0.98, "asymmetry": 0.71, "isotope": "49Ti", "quadrupole_coupling_size_MHz": 5.86, "highest_NQR_line_MHz": 1.19}, "Ti3": {"Vzz_1e21_V_per_m2": -0.42, "asymmetry": 0.51, "isotope": "49Ti", "quadrupole_coupling_size_MHz": 2.52, "highest_NQR_line_MHz": 0.525}, "Fe1": {"Vzz_1e21_V_per_m2": 0.13, "asymmetry": 0.3}, "Fe2": {"Vzz_1e21_V_per_m2": -0.53, "asymmetry": 0.1}, "Co": {"Vzz_1e21_V_per_m2": 1.14, "asymmetry": 0.18, "Vzz_axis": "along a", "isotope": "59Co", "quadrupole_coupling_size_MHz": 11.6, "highest_NQR_line_MHz": 2.47}}}, "ground_state": {"method": "r²SCAN", "program": "dft", "energy_above_hull_meV_per_atom": 9, "magnetic_order": "ferrimagnetic"}, "notes_on_the_results": {"notes": ["At Co, a coarser mesh of k-points changes the gradient by 6%.", "By Löwdin's projections, Co's d orbitals hold 7.82 electrons, and dxy + dx²−y² − (dxz + dyz)/2 − dz² is +0.02, with z along the axis of Vzz. These counts move charge from anions to cations, so they compare only between sites with like neighbours, and to about 0.03 electron. A positive imbalance makes Vzz more positive, but uneven p orbitals, which aren't counted, often outweigh it.", "At Ti1, Ti2, Ti3, Fe1 and Fe2, a coarser mesh of k-points may change the gradient by up to a quarter, or by 0.04 × 10²¹ V/m² where it is small.", "Where the asymmetry is near 1, Vzz's sign and axis say little."]}, "run_times": {"this_property": ["r²SCAN single point with electric field gradients, 2 runs (8 atoms, spin-polarised): 70 s (1,760 k-points) and 3.6 min (3,640 k-points) on 16 vCPUs (Intel Xeon).", "r²SCAN single point (8 atoms, 840 k-points, spin-polarised): 80 s on 16 vCPUs (Intel Xeon).", "Together these used 97 vCPU-minutes."]}}